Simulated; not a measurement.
{"formula": "ZrB2", "space_group": "P6/mmm", "property": "vacancy", "of": {"defect": "Zr vacancy", "charge": 0}, "method": {"name": "r²SCAN supercell, relaxed in a fixed cell", "program": "dft", "known_error": "In 25 pure metals the vacancy's energy was 0.3 eV from the measured one on average and up to 1.1 eV off; no alloy or metallic compound was checked, and of magnetic compounds only two oxides, whose O vacancies were 0.3 and 0.9 eV too high."}, "notes": ["It is in a supercell of 81 atoms that repeats every 9.5 Å.", "In the compound the chemical potential of Zr is at most its element's, and wherever it is lower, the vacancy costs less by as much."], "caution": "Some of these results are doubtful; see the notes after them.", "values": {"formation_energy_with_its_atom_put_in_its_element_eV": 5.45, "the_same_with_no_atom_moved_eV": 5.61, "element_as": "ω-Zr (space group P6/mmm, lower in r²SCAN than its usual form)", "change_of_net_moment_muB": 0.0}, "structure": {"cell": {"a": 3.168, "c": 3.551}, "sites": [["Zr", "1a", 0, 0, 0], ["B", "2d", "1/3", "2/3", 0.5]], "relaxed_in": "r²SCAN", "starting_structure": "a measured one from the Crystallography Open Database"}, "ground_state": {"method": "r²SCAN", "program": "dft", "energy_above_hull_meV_per_atom": 0, "magnetic_order": "none"}, "notes_on_the_results": {"notes": ["Relaxing moves the nearest atoms: 12 B by 0.03 Å inwards on average.", "The defect shifts the Fermi level of so small a cell, so the energy can lie 0.5 eV above a lone defect's.", "A learned potential (PET-OMat) gave DFT its first guess, and found no other low minimum by pushing the atoms around this vacancy."]}, "run_times": {"this_property": ["The learned potential PET-OMat, relaxations of a supercell with a vacancy (80 atoms, 1 defect position): 25 s on 16 vCPUs (AMD EPYC).", "r²SCAN relaxation in a fixed cell, 2 runs (3×3×3 k-mesh): 70 s (81 atoms, 4 steps) and 3.4 min (80 atoms, 5 steps) on 16 vCPUs (Intel Xeon).", "r²SCAN single point, 4 runs (80 atoms): from 24 s (3×3×3 k-mesh, spin-polarised) to 70 s (6×6×6 k-mesh) on 16 vCPUs (AMD EPYC), summing to 2.7 min.", "r²SCAN single point, 2 runs (3 atoms): 2 s (9×9×9 k-mesh) and 9 s (18×18×18 k-mesh) on 4 vCPUs (AMD EPYC).", "Together these used 2.0 vCPU-hours.", "Its runs, timed or not, include those on the perfect crystal, but not any shared ones behind its element's energy."]}}